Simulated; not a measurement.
{"formula": "Ba5Mg2", "space_group": "Ibam", "property": "electric field gradients and quadrupole couplings", "method": {"name": "r²SCAN", "program": "dft", "known_error": "In our tests on 74 crystals, none a known magnet or with a U, 83 quadrupole couplings lay typically 10% from the measured ones, but small ones can be far off, and in four salts with nearly degenerate d orbitals Fe's Mössbauer splittings were mostly 1.6 to 3 times too large."}, "notes": ["The gradients are for atoms at rest. Vzz is the tensor's principal value of largest size. A coupling is the size of eQVzz/h, for the isotope's tabulated quadrupole moment Q (Stone, IAEA, INDC(NDS)-0833, 2021). A site's number counts its element's sites in the structure's order."], "caution": "Some of these results are doubtful; see the notes after them.", "values": {"sites": {"Ba1": {"Vzz_1e21_V_per_m2": -1.38, "asymmetry": 0.02, "isotope": "137Ba", "quadrupole_coupling_size_MHz": 7.89, "highest_NQR_line_MHz": 3.95}, "Ba2": {"Vzz_1e21_V_per_m2": -5.18, "asymmetry": 0.99, "isotope": "137Ba", "quadrupole_coupling_size_MHz": 29.6, "highest_NQR_line_MHz": 17.0}, "Ba3": {"Vzz_1e21_V_per_m2": -6.71, "asymmetry": 0.11, "isotope": "137Ba", "quadrupole_coupling_size_MHz": 38.3, "highest_NQR_line_MHz": 19.2}, "Mg": {"Vzz_1e21_V_per_m2": 0.58, "asymmetry": 0.78, "isotope": "25Mg", "quadrupole_coupling_size_MHz": 2.81, "highest_NQR_line_MHz": 0.771}}}, "structure": {"cell": {"a": 9.531, "b": 18.475, "c": 8.205}, "sites": [["Ba", "4a", 0, 0, 0.25], ["Ba", "8g", 0, 0.2291, 0.25], ["Ba", "8j", 0.1504, 0.4188, 0], ["Mg", "8j", 0.2366, 0.6238, 0]], "relaxed_in": "r²SCAN", "starting_structure": "a calculated one from the Alexandria database"}, "ground_state": {"method": "r²SCAN", "program": "dft", "energy_above_hull_meV_per_atom": 34, "magnetic_order": "ferromagnetic", "kind_of_order_is_decided_in_this_method": false}, "notes_on_the_results": {"notes": ["The run for the nuclei lost most of the crystal's weak moments, so its values aren't those of the magnetic state.", "At Ba1, Ba2 and Ba3, a coarser mesh of k-points may change the gradient by up to a quarter, or by 0.04 × 10²¹ V/m² where it is small.", "Where the asymmetry is near 1, Vzz's sign and axis say little.", "The remaining notes are on the crystal's structure and ground state.", "The magnetic order is undecided, since no other order was obtained on this structure. DFT often gives a metal weak moments that the real one lacks, so this one's may not be real.", "A distortion to a lower symmetry shifts atoms by up to 0.01 Å, which is averaged out in the structure that is given."]}, "run_times": {"this_property": ["r²SCAN single point with electric field gradients, 2 runs (14 atoms, spin-polarised): 5.0 min (128 k-points) and 9.0 min (256 k-points) on 16 vCPUs (Intel Xeon)."]}}